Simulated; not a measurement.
{"formula": "Sr2NdTaO6", "space_group": "P2_1/c", "property": "point defect", "of": {"defect": "Zr on Nd's site"}, "method": {"name": "DD-RSH-CAM supercell at one k-point, with the atoms held where r²SCAN left them after a search in PBEsol, and corrected for its size", "program": "VASP 6.6.1, with our DFT code for the band gap and the permittivities, and pydefect 0.10.1 for the correction", "known_error": "Seventeen donors' levels were 0.19 eV from measured ones on average, but the six deeper than 0.1 eV were 0.4 off and the worst 1.7."}, "notes": ["Charges from +1 to −3 were calculated, in a supercell of 80 atoms whose images lie 11.7 Å apart. There, at one mean-value k-point, away from Γ, VASP relaxed 18 defect structures with PBEsol, and then, with r²SCAN, the best at each charge that the defect held. A relaxation stops, often at its first step in the second functional, once it is predicted to gain under 4 meV more in the first or 8 meV in the second, and that gain is counted. One that runs out of steps may have up to 50 meV left. The size correction (after Kumagai and Oba) uses a static permittivity of 27 to 36 by axis.", "The remaining notes are on the crystal's structure and ground state.", "Nd is calculated as trivalent, with its 4f electrons held in the core, so their moment and levels are left out. Its PAW file is pslibrary's, regenerated with an added f projector that was set by agreement with VASP.", "The gap in r²SCAN is usually too narrow, but the 4f levels that are left out, above all Pr's and Tb's, can really lie inside a wide gap, and make the real one narrower still.", "The ground state's values with spin–orbit coupling are our DFT code's without it, plus the changes that VASP finds in r²SCAN, since our DFT code can't add it with our PAW files that hold 4f electrons in the core."], "values": {"stable_charges": null, "transition_levels": null}, "structure": {"cell": {"a": 5.871, "b": 6.015, "c": 10.203, "beta": 124.82}, "sites": [["Sr", "4e", 0.2604, 0.0443, 0.7487], ["Nd", "2a", 0, 0, 0], ["Ta", "2d", 0.5, 0, 0.5], ["O", "4e", 0.1772, 0.0352, 0.2722], ["O", "4e", 0.2735, 0.6863, 0.0469], ["O", "4e", 0.3732, 0.2729, 0.555]], "relaxed_in": "r²SCAN", "starting_structure": "a measured one from the Crystallography Open Database"}, "ground_state": {"method": "r²SCAN", "program": "our DFT code", "energy_above_hull_meV_per_atom": 0, "magnetic_order_without_4f_moments": "none"}, "notes_on_the_results": {"notes": ["VASP then ran DD-RSH-CAM on six of the defect's structures and on the perfect cell, with the atoms held. Those are the states that were stable in r²SCAN or might become so, with any other spin that lay lowest in PBEsol but that neither of the two could hold, and the hybrid hasn't tested any other charge. The valence-band top is the perfect cell's highest level, moved by r²SCAN's step from its k-point to the true top, and the gap of 6.6 eV is DD-RSH-CAM's by our DFT code. These values leave out spin–orbit coupling, which narrows the ground state's gap by 0.06 eV. The 4f electrons of Nd are held in the core, so any band edge, level or trapping that they would bring is left out. DD-RSH-CAM's share of exact exchange falls from 100% at short range to 24% at long range, which is the inverse of the crystal's electronic permittivity, and is half way between at 0.3 Å. Where a band edge is made of d levels whose shell isn't full, DD-RSH-CAM's gap can be far too wide: by 1 to 3 eV in the monoxides from MnO to NiO (Liu et al., 2020, J. Phys.: Condens. Matter 32, 015502). In our tests it is 0.7 eV too wide in TiO₂, whose shell is empty, and in LiCoO₂, whose cobalt has no moment, it is 6.5 eV where HSE06 gives 4.2.", "Its levels in DD-RSH-CAM aren't settled, since at a charge of −1, −2 and −3 a carrier has a wide orbital, which in so small a cell gains up to 0.4 eV too much by exchange with itself.", "Counting from the valence-band top, the study from r²SCAN's energies, in HSE06's gap of 5.3 eV, has (+1/0) at 4.88 eV. That puts (+1/0) 0.39 eV below HSE06's conduction-band bottom. That study's energy at a charge of 0 isn't plain r²SCAN's, whose self-interaction tends to spread a carrier. The trapped electron's energy is taken from its orbital, as calculated in the same structure without that carrier. Not all of that study's levels are settled.", "These further numbers aren't settled. By DD-RSH-CAM's own states, at +1, 0, −1, −2 and −3, (+1/0) lies 0.50 eV below the conduction-band bottom, (0/−1) lies 0.34 eV below the conduction-band bottom, (−1/−2) lies 0.17 eV below the conduction-band bottom and (−2/−3) lies 0.03 eV below the conduction-band bottom. The energy of so spread an electron depends on the cell. At its one k-point, the perfect crystal's lowest empty level lies 0.10 eV above the conduction-band bottom, and the electron gains up to 0.41 eV by exchange with itself."]}, "run_times": {"this_property": ["Our DFT code, r²SCAN DFPT permittivity and Born charges with their ground state (20 atoms, 36 k-points, 144-point k-mesh for the field's response in a reduced basis): 2.5 min on 16 vCPUs (AMD EPYC).", "Our DFT code, RPA@r²SCAN dielectric matrix at one q-point with its ground state (20 atoms, 2 k-points, 1,234 empty bands, 150 eV screening cutoff): 32 s on 16 vCPUs (Intel Xeon).", "Our DFT code, DD-RSH-CAM single point (20 atoms, 24 k-points): 75 s on 16 vCPUs (Intel Xeon).", "Our DFT code, DD-RSH-CAM's screened stand-in single point with band energies (20 atoms, 24 k-points, bands at 4 k-points): 92 s on 16 vCPUs (AMD EPYC).", "Our DFT code, r²SCAN single point (20 atoms, 36 k-points): 9 s on 4 vCPUs (Intel Xeon 6975P-C).", "Our DFT code, HSE06 single point with band energies (20 atoms, 24 k-points, bands at 4 k-points): 97 s on 16 vCPUs (AMD EPYC).", "Our DFT code, r²SCAN single point with band energies (20 atoms, 64 k-points, bands at 4 k-points): 29 s on 4 vCPUs (AMD EPYC).", "Our DFT code, r²SCAN DFPT Γ-point phonons, permittivity and Born charges with their ground state (20 atoms, 36 k-points, 144-point k-mesh for the field's response in a reduced basis): 9.6 min on 16 vCPUs (AMD EPYC).", "pydefect, finite-size charge corrections, 33 runs: 1 to 4 s each on 4 vCPUs, summing to 73 s.", "Its runs, timed or not, include those on the perfect crystal, and the semilocal search for the defect's structures."]}}